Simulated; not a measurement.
{"formula": "LaMgPt2Ga2", "space_group": "P-3m1", "property": "electric field gradients and quadrupole couplings", "method": {"name": "r²SCAN", "program": "dft", "known_error": "These runs use's own PAW data, which differ from the ground state's."}, "notes": ["The gradients are for atoms at rest. Vzz is the tensor's principal value of largest size. A coupling is the size of eQVzz/h, for the isotope's tabulated quadrupole moment Q (Stone, IAEA, INDC(NDS)-0833, 2021).", "Spin–orbit coupling is left out, which can move the gradients at and beside Pt. In our tests it moved some heavy elements' by next to nothing, and Bi's in Bi₂Se₃ by over half.", "We haven't compared a gradient at Pt with measurement, so the known error doesn't cover it."], "caution": "Some of these results are doubtful; see the notes after them.", "structure": {"cell": {"a": 4.388, "c": 7.06}, "sites": [["La", "1a", 0, 0, 0], ["Mg", "1b", 0, 0, 0.5], ["Pt", "2d", "1/3", "2/3", 0.2996], ["Ga", "2d", "1/3", "2/3", 0.6902]], "relaxed_in": "r²SCAN", "starting_structure": "a calculated one from the Alexandria database"}, "values": {"sites": {"La": {"Vzz_1e21_V_per_m2": -8.64, "asymmetry": 0.0, "isotope": "139La", "quadrupole_coupling_size_MHz": 43.0, "highest_NQR_line_MHz": 9.22}, "Mg": {"Vzz_1e21_V_per_m2": 0.46, "asymmetry": 0.0, "isotope": "25Mg", "quadrupole_coupling_size_MHz": 2.21, "highest_NQR_line_MHz": 0.662}, "Pt": {"Vzz_1e21_V_per_m2": 19.8, "asymmetry": 0.0, "Vzz_axis": "along c (towards a neighbouring Ga)"}, "Ga": {"Vzz_1e21_V_per_m2": 8.67, "asymmetry": 0.0, "isotope": "69Ga", "quadrupole_coupling_size_MHz": 35.8, "highest_NQR_line_MHz": 17.9}}}, "ground_state": {"method": "r²SCAN", "program": "dft", "energy_above_hull_meV_per_atom": 0, "magnetic_order": "none"}, "notes_on_the_results": {"notes": ["By Löwdin's projections in the DFT code, Pt's d orbitals hold 9.08 electrons, and dxy + dx²−y² − (dxz + dyz)/2 − dz² is −0.03, with z along the axis of Vzz. These counts move charge from anions to cations, so they compare only between sites with like neighbours, and to about 0.03 electron. A positive imbalance makes Vzz more positive, but uneven p orbitals, which aren't counted, often outweigh it.", "The gradient at Pt is what is left of large parts that cancel.", "At La, Mg and Ga, a coarser mesh of k-points may change the gradient by up to a quarter, or by 0.04 × 10²¹ V/m² where it is small."]}, "run_times": {"this_property": ["r²SCAN single point with electric field gradients (6 atoms, 3,600 k-points): 2.1 min on 4 vCPUs (Intel Xeon).", "r²SCAN single point with electric field gradients on a coarser k-mesh as a check (6 atoms, 1,944 k-points): 58 s on 4 vCPUs (Intel Xeon).", "r²SCAN single point (6 atoms, 847 k-points): 15 s on 4 vCPUs (AMD EPYC).", "Together these used 13 vCPU-minutes."]}}